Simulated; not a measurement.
{"formula": "Ba2CuF6", "space_group": "Cmce", "property": "shifts of the vibrations at Γ with pressure", "method": {"name": "harmonic modes at Γ, from force constants by displacements in r²SCAN, in cells with 2% less and more volume, with the shape and atoms relaxed, in the same magnetic order", "program": "The DFT code, with our own scripts for the modes and their slopes", "known_error": "We haven't tested a magnet's slopes against measurement, but in 14 insulators without moments, half of 62 measured slopes, all under 10 cm⁻¹ per GPa, were met within 0.4."}, "notes": ["A Grüneisen parameter is −d ln ν/d ln V, and a slope is that times the frequency over the bulk modulus, both at zero pressure and 0 K.", "Under 50 cm⁻¹ neither a Grüneisen parameter nor a slope counts as a value, since a small error in the forces can change them much.", "In our tests, two codes' Grüneisen parameters differed by up to 0.15 for lines above 170 cm⁻¹, and mostly by up to 0.4 for those from 90 to 150, and none under 90 was compared. For a line near 90 cm⁻¹ that pressure softens fast, they were −5.9 and −4.4.", "Polar modes are taken at their transverse frequencies.", "The remaining notes are on the crystal's structure and ground state.", "r²SCAN can choose the wrong magnetic order, or give one to a crystal that really has none."], "caution": "Some of these results are doubtful; see the notes after them.", "structure": {"cell": {"a": 15.785, "b": 5.831, "c": 5.925}, "sites": [["Ba", "8d", 0.35, 0, 0], ["Cu", "4a", 0, 0, 0], ["F", "8d", 0.1188, 0, 0], ["F", "8e", 0.25, 0.248, 0.25], ["F", "8f", 0, 0.2843, 0.1687]], "relaxed_in": "r²SCAN", "starting_structure": "a measured one from the Crystallography Open Database"}, "values": {"highest_mode_slope_cm-1_per_GPa": 3.8, "highest_mode_gruneisen_parameter": 0.44, "least_gruneisen_parameter_of_modes_from_50_cm-1": -0.3, "modes": [{"frequency_cm-1": 30, "symmetry": "B1g", "allowed_in": "Raman", "gruneisen_parameter": null, "slope_cm-1_per_GPa": null, "kinetic_energy_and_motion": "F 76%, Ba 24%"}, {"frequency_cm-1": 69, "symmetry": "B1u", "allowed_in": "infrared", "gruneisen_parameter": 3.9, "slope_cm-1_per_GPa": 4.4, "kinetic_energy_and_motion": "Ba 41%, F 37%, Cu 22%"}, {"frequency_cm-1": 69, "symmetry": "B2g", "allowed_in": "Raman", "gruneisen_parameter": 3.7, "slope_cm-1_per_GPa": 4.2, "kinetic_energy_and_motion": "Ba 69%, F 31%"}, {"frequency_cm-1": 78, "symmetry": "B1g", "allowed_in": "Raman", "gruneisen_parameter": 2.0, "slope_cm-1_per_GPa": 2.6, "kinetic_energy_and_motion": "Ba 95%"}, {"frequency_cm-1": 84, "symmetry": "Au", "allowed_in": "neither Raman nor infrared", "gruneisen_parameter": 1.1, "slope_cm-1_per_GPa": 1.6, "kinetic_energy_and_motion": "Ba 96%"}, {"frequency_cm-1": 85, "symmetry": "B2u", "allowed_in": "infrared", "gruneisen_parameter": 3.3, "slope_cm-1_per_GPa": 4.7, "kinetic_energy_and_motion": "F 37%, Cu 32%, Ba 30%"}, {"frequency_cm-1": 89, "symmetry": "B1u", "allowed_in": "infrared", "gruneisen_parameter": 2.5, "slope_cm-1_per_GPa": 3.7, "kinetic_energy_and_motion": "Ba 72%, F 18%"}, {"frequency_cm-1": 92, "symmetry": "B2g", "allowed_in": "Raman", "gruneisen_parameter": 4.4, "slope_cm-1_per_GPa": 6.7, "kinetic_energy_and_motion": "F 64%, Ba 36%"}, {"frequency_cm-1": 93, "symmetry": "B3g", "allowed_in": "Raman", "gruneisen_parameter": 1.5, "slope_cm-1_per_GPa": 2.2, "kinetic_energy_and_motion": "Ba 98%"}, {"frequency_cm-1": 102, "symmetry": "B1g", "allowed_in": "Raman", "gruneisen_parameter": 2.0, "slope_cm-1_per_GPa": 3.4, "kinetic_energy_and_motion": "Ba 67%, F 33%"}, {"frequency_cm-1": 106, "symmetry": "Ag", "allowed_in": "Raman", "gruneisen_parameter": -0.3, "slope_cm-1_per_GPa": -0.6, "kinetic_energy_and_motion": "F 91%"}, {"frequency_cm-1": 109, "symmetry": "B3u", "allowed_in": "infrared", "gruneisen_parameter": 2.4, "slope_cm-1_per_GPa": 4.4, "kinetic_energy_and_motion": "F 36%, Ba 34%, Cu 30%"}, {"frequency_cm-1": 118, "symmetry": "B1u", "allowed_in": "infrared", "gruneisen_parameter": 3.4, "slope_cm-1_per_GPa": 6.6, "kinetic_energy_and_motion": "F 70%, Cu 26%"}, {"frequency_cm-1": 122, "symmetry": "B2u", "allowed_in": "infrared", "gruneisen_parameter": 4.8, "slope_cm-1_per_GPa": 9.8, "kinetic_energy_and_motion": "F 53%, Cu 24%, Ba 23%"}, {"frequency_cm-1": 129, "symmetry": "B2u", "allowed_in": "infrared", "gruneisen_parameter": 1.4, "slope_cm-1_per_GPa": 3.0, "kinetic_energy_and_motion": "Ba 68%, Cu 29%"}, {"frequency_cm-1": 129, "symmetry": "Au", "allowed_in": "neither Raman nor infrared", "gruneisen_parameter": 1.5, "slope_cm-1_per_GPa": 3.1, "kinetic_energy_and_motion": "F 50%, Cu 50%"}, {"frequency_cm-1": 132, "symmetry": "B2g", "allowed_in": "Raman", "gruneisen_parameter": 3.5, "slope_cm-1_per_GPa": 7.6, "kinetic_energy_and_motion": "F 86%"}, {"frequency_cm-1": 138, "symmetry": "B2g", "allowed_in": "Raman", "gruneisen_parameter": 1.4, "slope_cm-1_per_GPa": 3.2, "kinetic_energy_and_motion": "Ba 78%, F 22%"}, {"frequency_cm-1": 144, "symmetry": "B1u", "allowed_in": "infrared", "gruneisen_parameter": 3.2, "slope_cm-1_per_GPa": 7.7, "kinetic_energy_and_motion": "F 77%, Cu 18%"}, {"frequency_cm-1": 147, "symmetry": "B1g", "allowed_in": "Raman", "gruneisen_parameter": 2.5, "slope_cm-1_per_GPa": 6.0, "kinetic_energy_and_motion": "F 93%"}, {"frequency_cm-1": 155, "symmetry": "Ag", "allowed_in": "Raman", "gruneisen_parameter": 1.3, "slope_cm-1_per_GPa": 3.2, "kinetic_energy_and_motion": "Ba 89%"}, {"frequency_cm-1": 159, "symmetry": "B2u", "allowed_in": "infrared", "gruneisen_parameter": 2.8, "slope_cm-1_per_GPa": 7.5, "kinetic_energy_and_motion": "F 77%, Cu 19%"}, {"frequency_cm-1": 191, "symmetry": "B1u", "allowed_in": "infrared", "gruneisen_parameter": 1.13, "slope_cm-1_per_GPa": 3.6, "kinetic_energy_and_motion": "F 54%, Cu 44%"}, {"frequency_cm-1": 200, "symmetry": "Ag", "allowed_in": "Raman", "gruneisen_parameter": 1.56, "slope_cm-1_per_GPa": 5.2, "kinetic_energy_and_motion": "F 100%"}, {"frequency_cm-1": 202, "symmetry": "B3u", "allowed_in": "infrared", "gruneisen_parameter": 1.49, "slope_cm-1_per_GPa": 5.0, "kinetic_energy_and_motion": "F 100%"}, {"frequency_cm-1": 206, "symmetry": "B3g", "allowed_in": "Raman", "gruneisen_parameter": 1.06, "slope_cm-1_per_GPa": 3.6, "kinetic_energy_and_motion": "F 100%"}, {"frequency_cm-1": 212, "symmetry": "B2u", "allowed_in": "infrared", "gruneisen_parameter": 1.39, "slope_cm-1_per_GPa": 4.9, "kinetic_energy_and_motion": "F 86%"}, {"frequency_cm-1": 222, "symmetry": "B1u", "allowed_in": "infrared", "gruneisen_parameter": 1.46, "slope_cm-1_per_GPa": 5.3, "kinetic_energy_and_motion": "F 85%"}, {"frequency_cm-1": 225, "symmetry": "Au", "allowed_in": "neither Raman nor infrared", "gruneisen_parameter": 0.31, "slope_cm-1_per_GPa": 1.1, "kinetic_energy_and_motion": "F 84%"}, {"frequency_cm-1": 227, "symmetry": "B2u", "allowed_in": "infrared", "gruneisen_parameter": 0.28, "slope_cm-1_per_GPa": 1.1, "kinetic_energy_and_motion": "F 72%, Cu 22%"}, {"frequency_cm-1": 230, "symmetry": "B3g", "allowed_in": "Raman", "gruneisen_parameter": 1.7, "slope_cm-1_per_GPa": 6.5, "kinetic_energy_and_motion": "F 100%"}, {"frequency_cm-1": 234, "symmetry": "B1u", "allowed_in": "infrared", "gruneisen_parameter": 1.59, "slope_cm-1_per_GPa": 6.1, "kinetic_energy_and_motion": "F 84%"}, {"frequency_cm-1": 236, "symmetry": "B1g", "allowed_in": "Raman", "gruneisen_parameter": 1.45, "slope_cm-1_per_GPa": 5.7, "kinetic_energy_and_motion": "F 96%"}, {"frequency_cm-1": 250, "symmetry": "B2u", "allowed_in": "infrared", "gruneisen_parameter": 0.73, "slope_cm-1_per_GPa": 3.0, "kinetic_energy_and_motion": "F 75%, Cu 24%"}, {"frequency_cm-1": 251, "symmetry": "B3u", "allowed_in": "infrared", "gruneisen_parameter": 0.6, "slope_cm-1_per_GPa": 2.5, "kinetic_energy_and_motion": "F 77%, Cu 22%"}, {"frequency_cm-1": 254, "symmetry": "B1g", "allowed_in": "Raman", "gruneisen_parameter": 0.94, "slope_cm-1_per_GPa": 4.0, "kinetic_energy_and_motion": "F 100%"}, {"frequency_cm-1": 256, "symmetry": "B2g", "allowed_in": "Raman", "gruneisen_parameter": 0.54, "slope_cm-1_per_GPa": 2.3, "kinetic_energy_and_motion": "F 99%"}, {"frequency_cm-1": 262, "symmetry": "B1u", "allowed_in": "infrared", "gruneisen_parameter": 0.81, "slope_cm-1_per_GPa": 3.5, "kinetic_energy_and_motion": "F 81%, Cu 19%"}, {"frequency_cm-1": 278, "symmetry": "B1g", "allowed_in": "Raman", "gruneisen_parameter": 1.41, "slope_cm-1_per_GPa": 6.5, "kinetic_energy_and_motion": "F 98%"}, {"frequency_cm-1": 286, "symmetry": "B2g", "allowed_in": "Raman", "gruneisen_parameter": 1.13, "slope_cm-1_per_GPa": 5.3, "kinetic_energy_and_motion": "F 99%"}, {"frequency_cm-1": 296, "symmetry": "Ag", "allowed_in": "Raman", "gruneisen_parameter": 0.11, "slope_cm-1_per_GPa": 0.5, "kinetic_energy_and_motion": "F 99%; stretches Cu–F"}, {"frequency_cm-1": 308, "symmetry": "B3g", "allowed_in": "Raman", "gruneisen_parameter": 0.95, "slope_cm-1_per_GPa": 4.8, "kinetic_energy_and_motion": "F 98%"}, {"frequency_cm-1": 318, "symmetry": "B3u", "allowed_in": "infrared", "gruneisen_parameter": 1.01, "slope_cm-1_per_GPa": 5.3, "kinetic_energy_and_motion": "F 96%"}, {"frequency_cm-1": 318, "symmetry": "Au", "allowed_in": "neither Raman nor infrared", "gruneisen_parameter": 0.96, "slope_cm-1_per_GPa": 5.0, "kinetic_energy_and_motion": "F 96%"}, {"frequency_cm-1": 352, "symmetry": "B3g", "allowed_in": "Raman", "gruneisen_parameter": 0.91, "slope_cm-1_per_GPa": 5.3, "kinetic_energy_and_motion": "F 100%; stretches Cu–F"}, {"frequency_cm-1": 425, "symmetry": "B1u", "allowed_in": "infrared", "gruneisen_parameter": 0.77, "slope_cm-1_per_GPa": 5.4, "kinetic_energy_and_motion": "F 70%, Cu 30%; stretches Cu–F"}, {"frequency_cm-1": 427, "symmetry": "B2u", "allowed_in": "infrared", "gruneisen_parameter": 0.75, "slope_cm-1_per_GPa": 5.3, "kinetic_energy_and_motion": "F 70%, Cu 30%; stretches Cu–F"}, {"frequency_cm-1": 460, "symmetry": "Ag", "allowed_in": "Raman", "gruneisen_parameter": 0.31, "slope_cm-1_per_GPa": 2.4, "kinetic_energy_and_motion": "F 99%; stretches Cu–F"}, {"frequency_cm-1": 473, "symmetry": "B3g", "allowed_in": "Raman", "gruneisen_parameter": 0.39, "slope_cm-1_per_GPa": 3.0, "kinetic_energy_and_motion": "F 100%; stretches Cu–F"}, {"frequency_cm-1": 514, "symmetry": "Au", "allowed_in": "neither Raman nor infrared", "gruneisen_parameter": 0.44, "slope_cm-1_per_GPa": 3.7, "kinetic_energy_and_motion": "F 67%, Cu 33%; stretches Cu–F"}, {"frequency_cm-1": 524, "symmetry": "B3u", "allowed_in": "infrared", "gruneisen_parameter": 0.44, "slope_cm-1_per_GPa": 3.8, "kinetic_energy_and_motion": "F 66%, Cu 34%; stretches Cu–F"}], "bulk_modulus_GPa": 60, "percent_change_of_axes_for_1_percent_of_volume": {"a": 0.31, "b": 0.27, "c": 0.42}}, "ground_state": {"method": "r²SCAN", "program": "dft", "energy_above_hull_meV_per_atom": 0, "magnetic_order": "ferromagnetic", "kind_of_order_is_decided_in_this_method": false}, "notes_on_the_results": {"notes": ["The line at 30 cm⁻¹ would turn imaginary within the range of volume, so its slope holds only close to the relaxed crystal.", "A separate calculation of its harmonic spectrum, by frozen waves, found no imaginary mode at its own wavevectors.", "The remaining notes are on the crystal's structure and ground state.", "The crystal's relaxation moved far from the starting structure.", "The magnetic order is undecided, since the lowest states are too close to rank with confidence.", "Without a U, the gap in r²SCAN of a compound with moments on an open d shell can be several times too narrow."]}, "run_times": {"this_property": ["r²SCAN relaxation in a fixed cell, 8 runs (18 atoms, 160 k-points, spin-polarised): from 18 s (1 step) to 31 s (5 steps) on 16 vCPUs (AMD EPYC), summing to 3.2 min.", "r²SCAN finite-difference Γ-point phonons with their ground state, 3 runs (18 atoms, 75 k-points, spin-polarised): 2.9 to 3.2 min each on 16 vCPUs (AMD EPYC), summing to 9.0 min.", "Together these used 3.2 vCPU-hours."]}}